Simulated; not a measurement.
{"material": "amorphous SiO₂/largely crystalline HfO₂ with an oxide layer of 75% Gd and 25% Th", "family": "dipole layers between amorphous silica and largely crystalline hafnia", "design": {"dopant": "Gd", "codopant": "Th", "share": 25}, "added_cations_1e14_per_cm2": {"Gd": 5.44, "Th": 1.81}, "method": "Learned potentials made this structure. NEP89 quenched the two films, and PET-MAD relaxed them, and then, with every mass set to 25 u, melted the middle of the stack at 5000 K, held it at 3200 K for 4.5 ps, cooled it to 1400 K in 9 ps and then to 100 K, and relaxed it. r²SCAN in VASP at 420 eV (PAW, Γ point, dipole correction) then relaxed it for up to 12 steps, towards 0.12 eV/Å. Atoms tagged 0 stayed where the potentials put them, and those tagged 2 moved as one body. A threshold shift is the vacuum step of a blank, which is the same stack with a layer of HfO₂, less this stack's. The learned potential is poor for open 4f shells, so it melted Y in place of Gd, and only the DFT relaxation tells the two apart. There Gd is trivalent, with its 4f electrons held in the core, so their levels are left out of the gap. Our DFT code has no PAW file of Eu, Gd or Yb with 4f in the core, so VASP calculated these cells. The undoped ones are our DFT code's.", "check_against_measurements": "This method missed its check: for six elements, differences between mean shifts were 0.32 V off, where 0.25 was allowed and predicting no change gives 0.44. That supports a large change's direction, and not its size. The other quantities are unchecked. Measured with Gd alone, in other stacks: about −0.35 V from a cap of unknown dose, though +0.11 V without the gate's silicon overlayer (Caraveo-Frescas et al., Applied Physics Letters, 2012). No measured shift was compared for Th.", "limits": "There is no silicon channel, gate metal or fixed charge, and the layer was put at the interface by hand. The potentials have no explicit long-range electrostatics. PET-MAD's energies favour large dipoles more than r²SCAN's do, so it probably exaggerates differences between layers. The slab's free faces can set its gap. The melt's height is fixed by an assumed volume for each oxide, which the added thickness mostly repeats.", "note": "This is one small glass. Its step scatters from glass to glass by 0.6 to 1.2 V, depending on the layer, so only the mean of many is a prediction. A state's shares are of its weight inside VASP's PAW spheres, and another division would give other shares.", "zero_of_the_shifts": "The blank only adds HfO₂ to HfO₂, which should shift nothing, yet its vacuum step lies 0.26 ± 0.05 V from that of the stack with no layer, for an unknown cause. So the zero of these shifts is unsure by about that much, and those from the blank were mostly more negative than the measured ones.", "threshold_shift_of_all_cells_V": {"mean": -0.355, "standard_error": 0.073, "cells": 128, "mean_from_the_stack_with_no_layer": -0.09}, "r2SCAN": {"vacuum_step_hafnia_less_silica_eV": -0.721, "slab_gap_eV": 4.303, "highest_filled_state_shares": {"Si": 0.0, "O": 0.89, "Hf": 0.01, "Th": 0.05, "Gd": 0.05}, "lowest_empty_state_shares": {"Si": 0.1, "O": 0.29, "Hf": 0.15, "Th": 0.04, "Gd": 0.42}, "threshold_shift_V": -0.752, "largest_force_left_eV_per_angstrom": 0.282, "dopants": {"Gd": {"effective_coordination_number": 4.73, "oxygen_bond_angstrom": 2.246, "share_of_its_oxygens_on_Si": 0.42, "share_of_its_oxygens_on_Hf": 0.58}, "Th": {"effective_coordination_number": 5.39, "oxygen_bond_angstrom": 2.3, "share_of_its_oxygens_on_Si": 0.25, "share_of_its_oxygens_on_Hf": 0.67}}, "Si_O_Si_bridges": 42, "oxygens_on_one_Si": 12, "O_O_bonds": 0}, "structure_from_the_learned_potentials": {"cell_angstrom": [10.5, 10.5, 29.0], "elements": "Si Si O O O O O Si O O Si O O O Si O O O Si O O Si Si O O O O Si O O O O Si O Si O Si O Si O O O O O Si O Si Si Si O O Si Si O O O O O O Si O O O O O Si O Si Si O Si O O O O Hf O Hf Hf Hf O O O O O O Hf Hf Hf O O O Hf Hf Hf O O O O O Hf O O O O Hf Hf O O Hf O Hf O O O Hf Hf O O O Hf Hf O O Hf O Hf Hf O Hf O Hf O O O O O O O O O O O O O O O O O Th Gd O O Gd Th O Gd O Gd O O O Gd O Gd", "tags": "000111010100000011001001000110110001111011011111100000000101101100010110222122122112112112122112112122221111222212121212121111222122111111112222111111111111111111111", "positions_angstrom": [[7.484, 8.54, 6.031], [7.099, 0.85, 6.02], [1.597, 6.34, 5.689], [6.1, 10.407, 12.147], [5.129, 4.288, 11.741], [8.537, 0.393, 11.159], [4.735, 9.194, 8.698], [1.381, 9.728, 11.048], [6.748, 2.186, 5.154], [10.413, 8.924, 11.098], [2.865, 2.581, 6.156], [6.34, 3.605, 7.264], [8.898, 7.745, 6.078], [1.711, 3.65, 5.72], [1.023, 4.974, 6.331], [5.766, 0.5, 6.92], [5.122, 6.857, 11.088], [8.913, 5.028, 12.094], [5.43, 6.338, 5.795], [4.28, 2.982, 5.516], [6.83, 2.33, 11.181], [6.027, 9.98, 8.17], [9.657, 0.68, 7.85], [10.251, 3.05, 11.195], [5.428, 6.012, 7.41], [2.886, 7.628, 7.646], [1.308, 4.886, 7.933], [4.185, 5.57, 11.197], [0.712, 5.747, 10.575], [9.919, 5.189, 6.139], [6.56, 0.328, 9.446], [2.092, 4.382, 14.145], [6.574, 5.019, 8.047], [10.076, 2.051, 8.644], [5.82, 3.424, 5.723], [1.891, 2.993, 9.951], [6.921, 0.649, 10.984], [3.026, 5.845, 12.271], [2.535, 5.939, 13.85], [6.456, 7.503, 5.365], [4.625, 2.569, 9.772], [9.532, 4.705, 9.34], [7.07, 8.876, 7.58], [1.302, 6.956, 14.012], [5.767, 3.434, 10.532], [6.532, 4.527, 9.589], [9.932, 4.708, 10.931], [7.539, 8.796, 14.926], [9.033, 9.481, 10.389], [3.097, 2.569, 7.756], [2.08, 8.963, 5.56], [1.762, 10.338, 6.39], [2.645, 7.499, 6.041], [8.332, 1.097, 7.04], [2.472, 10.2, 7.834], [7.482, 9.965, 5.22], [10.321, 6.966, 8.09], [2.416, 8.946, 10.043], [4.007, 6.961, 5.352], [0.326, 5.675, 8.972], [1.696, 9.877, 12.599], [2.395, 1.121, 5.636], [9.422, 9.96, 8.883], [3.606, 4.892, 9.735], [0.201, 0.15, 6.72], [9.241, 6.435, 6.968], [7.943, 5.784, 7.66], [0.509, 2.163, 9.988], [3.154, 8.936, 8.568], [7.861, 8.429, 10.557], [3.283, 3.338, 9.212], [5.884, 4.93, 5.067], [5.619, 4.077, 21.916], [5.621, 7.578, 21.91], [8.146, 0.584, 22.11], [0.263, 7.706, 19.8], [8.143, 7.582, 22.107], [4.362, 0.578, 23.494], [5.362, 0.604, 19.696], [9.612, 4.08, 23.505], [2.892, 7.574, 22.1], [9.835, 2.346, 14.1], [7.103, 10.338, 15.206], [0.372, 0.59, 21.912], [9.627, 9.452, 19.803], [9.22, 4.353, 18.681], [4.364, 4.076, 23.499], [8.121, 2.389, 18.661], [2.849, 9.315, 18.55], [5.652, 2.33, 23.873], [4.213, 9.216, 20.038], [0.368, 4.078, 21.922], [9.612, 7.581, 23.494], [7.787, 5.765, 18.273], [0.435, 3.897, 19.759], [3.213, 2.324, 23.928], [6.828, 5.83, 20.161], [9.152, 7.135, 18.757], [0.404, 9.332, 23.856], [6.985, 5.599, 16.313], [1.781, 9.328, 22.389], [0.37, 7.576, 21.912], [2.896, 0.581, 22.103], [3.214, 9.326, 23.914], [4.219, 5.799, 19.798], [0.32, 0.63, 19.728], [5.352, 4.066, 19.873], [1.484, 7.737, 18.232], [8.463, 5.836, 23.927], [9.616, 0.582, 23.497], [5.623, 0.588, 21.914], [1.776, 2.328, 22.402], [6.643, 3.909, 18.311], [5.652, 9.329, 23.861], [1.327, 2.029, 15.905], [7.028, 5.83, 22.399], [9.92, 1.4, 15.93], [8.144, 4.081, 22.119], [6.751, 2.386, 20.327], [3.214, 5.831, 23.925], [5.377, 7.574, 19.782], [7.031, 9.332, 22.397], [1.574, 2.268, 20.314], [8.103, 2.647, 16.58], [5.182, 6.756, 16.204], [4.832, 2.274, 16.188], [4.361, 7.575, 23.489], [1.776, 5.825, 22.401], [8.465, 9.331, 23.925], [6.293, 3.631, 16.218], [0.403, 5.832, 23.873], [7.028, 2.332, 22.404], [6.727, 9.246, 20.177], [9.593, 2.258, 20.031], [9.488, 0.858, 17.926], [6.861, 0.749, 18.394], [1.213, 5.82, 20.173], [4.533, 4.99, 17.019], [1.594, 9.346, 20.278], [1.712, 3.922, 18.211], [8.464, 2.33, 23.933], [5.652, 5.829, 23.866], [0.404, 2.328, 23.876], [2.893, 4.077, 22.116], [3.572, 1.456, 13.604], [8.336, 8.514, 13.517], [4.198, 0.249, 18.048], [8.396, 8.286, 16.194], [0.968, 0.712, 10.49], [8.083, 9.311, 18.147], [6.494, 8.116, 12.166], [3.78, 6.41, 14.82], [6.5, 7.458, 18.082], [2.996, 2.121, 17.55], [1.72, 2.3, 13.682], [4.298, 2.46, 19.456], [8.291, 3.139, 12.929], [10.329, 10.217, 15.145], [0.115, 8.672, 13.669], [4.034, 7.734, 17.671], [6.126, 7.937, 14.685], [1.627, 0.407, 18.2], [5.513, 1.126, 14.393], [6.63, 3.054, 14.274], [2.716, 5.849, 18.164]]}, "structure_after_r2SCAN": {"cell_angstrom": [10.5, 10.5, 29.0], "elements": "Si Si O O O O O Si O O Si O O O Si O O O Si O O Si Si O O O O Si O O O O Si O Si O Si O Si O O O O O Si O Si Si Si O O Si Si O O O O O O Si O O O O O Si O Si Si O Si O O O O Hf O Hf Hf Hf O O O O O O Hf Hf Hf O O O Hf Hf Hf O O O O O Hf O O O O Hf Hf O O Hf O Hf O O O Hf Hf O O O Hf Hf O O Hf O Hf Hf O Hf O Hf O O O O O O O O O O O O O O O O O Th Gd O O Gd Th O Gd O Gd O O O Gd O Gd", "tags": "000111010100000011001001000110110001111011011111100000000101101100010110222122122112112112122112112122221111222212121212121111222122111111112222111111111111111111111", "positions_angstrom": [[7.484, 8.54, 6.031], [7.099, 0.85, 6.02], [1.597, 6.34, 5.689], [6.148, 10.176, 11.988], [5.174, 4.214, 11.698], [8.563, 0.202, 11.115], [4.735, 9.194, 8.698], [1.306, 9.554, 11.012], [6.748, 2.186, 5.154], [10.389, 8.708, 10.919], [2.865, 2.581, 6.156], [6.34, 3.605, 7.264], [8.898, 7.745, 6.078], [1.711, 3.65, 5.72], [1.023, 4.974, 6.331], [5.766, 0.5, 6.92], [4.956, 6.734, 10.807], [8.896, 4.901, 12.085], [5.43, 6.338, 5.795], [4.28, 2.982, 5.516], [6.929, 2.239, 11.14], [6.027, 9.98, 8.17], [9.657, 0.68, 7.85], [10.267, 2.978, 11.159], [5.428, 6.012, 7.41], [2.886, 7.628, 7.646], [1.308, 4.886, 7.933], [4.138, 5.412, 11.122], [0.692, 5.691, 10.583], [9.919, 5.189, 6.139], [6.611, 0.33, 9.396], [2.181, 3.782, 13.85], [6.574, 5.019, 8.047], [10.076, 2.051, 8.644], [5.82, 3.424, 5.723], [1.963, 2.752, 9.991], [6.975, 0.565, 10.941], [3.036, 5.649, 12.242], [2.473, 5.389, 13.777], [6.456, 7.503, 5.365], [4.691, 2.468, 9.78], [9.521, 4.669, 9.322], [7.07, 8.876, 7.58], [1.142, 6.272, 13.971], [5.853, 3.346, 10.518], [6.564, 4.478, 9.575], [9.917, 4.621, 10.919], [7.582, 7.896, 14.606], [9.021, 9.332, 10.264], [3.097, 2.569, 7.756], [2.08, 8.963, 5.56], [1.762, 10.338, 6.39], [2.645, 7.499, 6.041], [8.332, 1.097, 7.04], [2.472, 10.2, 7.834], [7.482, 9.965, 5.22], [10.321, 6.966, 8.09], [2.423, 8.901, 10.028], [4.007, 6.961, 5.352], [0.312, 5.656, 8.974], [1.58, 9.562, 12.576], [2.395, 1.121, 5.636], [9.455, 9.927, 8.823], [3.554, 4.741, 9.696], [0.201, 0.15, 6.72], [9.241, 6.435, 6.968], [7.943, 5.784, 7.66], [0.514, 2.056, 10.004], [3.154, 8.936, 8.568], [7.863, 8.262, 10.268], [3.32, 3.191, 9.235], [5.884, 4.93, 5.067], [5.742, 3.182, 21.44], [5.744, 6.683, 21.434], [8.269, -0.311, 21.634], [0.393, 6.825, 19.338], [8.266, 6.687, 21.631], [4.485, -0.318, 23.017], [5.524, -0.296, 19.257], [9.735, 3.185, 23.029], [3.015, 6.68, 21.624], [9.947, 1.68, 13.772], [7.057, 9.309, 15.243], [0.495, -0.304, 21.436], [9.765, 8.574, 19.28], [9.348, 3.48, 18.253], [4.487, 3.181, 23.023], [8.244, 1.548, 18.283], [2.989, 8.427, 18.189], [5.775, 1.435, 23.397], [4.339, 8.352, 19.683], [0.491, 3.183, 21.446], [9.735, 6.686, 23.018], [7.95, 4.917, 17.843], [0.55, 3.031, 19.314], [3.336, 1.428, 23.452], [6.963, 4.976, 19.706], [9.308, 6.265, 18.281], [0.527, 8.437, 23.38], [7.152, 4.749, 15.869], [1.904, 8.433, 21.913], [0.493, 6.682, 21.436], [3.019, -0.314, 21.627], [3.336, 8.431, 23.438], [4.352, 4.898, 19.292], [0.419, -0.244, 19.294], [5.465, 3.2, 19.446], [1.628, 6.887, 17.785], [8.586, 4.941, 23.451], [9.739, -0.313, 23.021], [5.746, -0.307, 21.438], [1.9, 1.433, 21.926], [6.786, 3.076, 17.922], [5.775, 8.434, 23.385], [1.407, 1.218, 15.529], [7.151, 4.935, 21.923], [9.97, 0.735, 15.599], [8.267, 3.186, 21.643], [6.889, 1.503, 19.884], [3.337, 4.936, 23.449], [5.506, 6.717, 19.318], [7.154, 8.437, 21.921], [1.712, 1.382, 19.807], [8.211, 1.847, 16.17], [5.37, 5.992, 15.891], [4.904, 1.487, 15.991], [4.484, 6.68, 23.013], [1.899, 4.93, 21.925], [8.588, 8.436, 23.449], [6.298, 2.868, 15.92], [0.526, 4.938, 23.397], [7.151, 1.437, 21.928], [6.864, 8.363, 19.667], [9.715, 1.406, 19.653], [9.627, 0.092, 17.557], [7.02, -0.104, 17.963], [1.336, 4.944, 19.704], [4.744, 4.174, 16.558], [1.704, 8.447, 19.846], [1.786, 3.068, 17.748], [8.588, 1.435, 23.457], [5.775, 4.934, 23.389], [0.527, 1.432, 23.4], [3.016, 3.182, 21.64], [3.681, 0.716, 13.431], [8.306, 7.985, 13.138], [4.341, -0.672, 17.644], [8.545, 7.222, 15.692], [0.9, 0.598, 10.593], [8.252, 8.487, 17.594], [6.453, 7.852, 11.819], [3.615, 5.848, 14.875], [6.664, 6.596, 17.605], [3.034, 1.211, 17.253], [1.842, 1.642, 13.373], [4.456, 1.568, 19.063], [8.416, 2.928, 13.022], [10.084, 9.447, 14.996], [0.066, 8.039, 13.481], [4.258, 6.89, 17.429], [6.171, 7.066, 14.272], [1.73, -0.535, 17.784], [5.585, 0.302, 14.284], [6.615, 2.269, 14.0], [2.816, 4.988, 17.589]]}, "run_times": ["melt and quench of 2 cells with the learned potential PET-MAD, 64 runs (165 atoms): 2,091 to 6,829 s each on 4 vCPUs (AMD EPYC, Intel Xeon).", "r²SCAN relaxation in VASP, 128 runs (165 atoms): 1,042 to 4,880 s each on 16 vCPUs (AMD EPYC, Intel Xeon).", "HSE06 single point in VASP, 4 runs (165 atoms): 1,781 to 2,546 s each on 16 vCPUs (AMD EPYC)."]}